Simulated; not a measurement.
{"formula": "PdPt6Sn", "space_group": "P4/mmm", "property": "optical response and colour of a metal", "method": {"name": "r²SCAN", "program": "dft", "known_error": "In our tests on 21 metals, its reflectance near 633 nm missed the measured one by 4 percentage points in the median, but by 19 to 28 in copper, TiN and AuAl₂, and in an earlier test by 38 in VN."}, "notes": ["The spectrum is that of independent particles, without local fields or spin–orbit coupling. The free electrons' damping isn't calculated, but taken as 0.1 eV. The transitions between bands are smeared by 0.1 eV, and their lifetimes, which would smooth peaks and dips, are left out.", "A reflectance is a flat surface's at normal incidence, and the colour is that of its mirror reflection in daylight. They and ε are means over polarisations. The film is free-standing and has that mean ε, and the sunlight is AM1.5G. The sphere is far smaller than the wavelength, and a value for a range is a mean over photon energy.", "The lowest plasmon is taken as the first energy at which ε₁ rises through zero with an ε₂ under 2, or under 5 if that zero is sharp. The strongest peak of energy loss can lie far higher. Over 8 eV ε₁ often grazes zero, so the plasmon can be many eV wide, and another zero could have counted. Its energy hasn't been tested against measurement."], "structure": {"cell": {"a": 3.998, "c": 7.865}, "sites": [["Pd", "1a", 0, 0, 0], ["Pt", "1c", 0.5, 0.5, 0], ["Pt", "1d", 0.5, 0.5, 0.5], ["Pt", "4i", 0, 0.5, 0.2482], ["Sn", "1b", 0, 0, 0.5]], "relaxed_in": "r²SCAN", "starting_structure": "a calculated one from the Alexandria database"}, "values": {"unscreened_plasma_energy_of_free_electrons_eV": 5.18, "least_unscreened_plasma_energy_over_polarisations_eV": 5.09, "polarisation_of_plasmon_and_onset": "none, as they are those of the mean ε", "lowest_plasmon_eV": 23.74, "interband_onset_eV": null, "reflectance_percent": {"450 nm": 59, "550 nm": 63, "633 nm": 64, "650 nm": 64}, "permittivity_at_633_nm": {"ε1": -8.3, "ε2": 25}, "interband_ε2": {"0.5 eV": 118, "0.75 eV": 72, "1 eV": 40, "1.25 eV": 30, "1.5 eV": 22, "2 eV": 24, "3 eV": 14, "5 eV": 5.9}, "plasmonic_quality_−ε1/ε2_at_633_nm": 0.34, "colour_CIELAB": {"L*": 83, "a*": -1, "b*": 4, "C*": 4}, "sunlight_absorbed_by_an_opaque_piece_percent": 31, "daylight_through_a_10_nm_film_percent": 19, "width_of_hyperbolic_range_eV": 0.0, "absorption_of_a_small_sphere_in_water_um2_per_um3": {"400 to 700 nm": 15, "700 to 1350 nm": 4.2}, "mean_interband_ε2_from_800_to_2500_nm": 51}, "ground_state": {"method": "r²SCAN", "program": "dft", "energy_above_hull_meV_per_atom": 35, "magnetic_order": "none"}, "notes_on_the_results": {"notes": ["The free electrons' plasma energy is 5.18 eV (5.2 across c and 5.1 along c). The mean ε₁ first rises through zero at 5.55 eV, but with an ε₂ of 4.9 that is too damped to count as a plasmon. With such a loss a zero counts only if its width is under a fifth of its energy, and this one's width is 3.38 eV. The lowest zero that is sharp, or has little loss, is the plasmon at 23.74 eV.", "Up to 8 eV, the mean ε₂ of the transitions between bands has a local peak of 7.2 at 6.6 eV. It is already over 1 at 0.3 eV, the lowest energy that is looked at, so no onset is given. A clear window, in which it stays under 1 just above the plasmon, is looked for only where the plasmon lies under 5 eV.", "The absorption of a small sphere of it in water has no strong, clear peak between 0.5 and 5 eV, but rises to 79 μm² per μm³ by 5 eV. The sphere's plasmon needs ε₁ near −3.5 and a small ε₂.", "From 5.50 eV to 5.69 eV, ε₁ is negative for one polarisation and positive for another, and that is the widest of several such stretches. But to count as hyperbolic it has to be larger in size than ε₂ in both, and no such range is 0.05 eV wide. Within that stretch it comes nearest at 5.58 eV, where ε is 0.26 + 4.8i across c and −0.27 + 5.1i along c."]}, "run_times": {"this_property": ["r²SCAN single point with independent-particle optics (8 atoms, 486 k-points, 146 bands, k·p interpolation between the k-points): 88 s on 4 vCPUs (Intel Xeon)."]}}